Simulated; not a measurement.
{"formula": "IrPdSi", "space_group": "Pnma", "property": "optical response and colour of a metal", "method": {"name": "r²SCAN", "program": "dft", "known_error": "In our tests on 21 metals, its reflectance near 633 nm missed the measured one by 4 percentage points in the median, but by 19 to 28 in copper, TiN and AuAl₂, and in an earlier test by 38 in VN."}, "notes": ["The spectrum is that of independent particles, without local fields or spin–orbit coupling. The free electrons' damping isn't calculated, but taken as 0.1 eV. The transitions between bands are smeared by 0.1 eV, and their lifetimes, which would smooth peaks and dips, are left out.", "A reflectance is a flat surface's at normal incidence, and the colour is that of its mirror reflection in daylight. They and ε are means over polarisations. The film is free-standing and has that mean ε, and the sunlight is AM1.5G. The sphere is far smaller than the wavelength, and a value for a range is a mean over photon energy.", "The lowest plasmon is taken as the first energy at which ε₁ rises through zero with an ε₂ under 2, or under 5 if that zero is sharp. The strongest peak of energy loss can lie far higher. Over 8 eV ε₁ often grazes zero, so the plasmon can be many eV wide, and another zero could have counted. Its energy hasn't been tested against measurement."], "structure": {"cell": {"a": 6.117, "b": 3.894, "c": 7.124}, "sites": [["Ir", "4c", 0.1494, 0.25, 0.0684], ["Pd", "4c", 0.0373, 0.25, 0.6669], ["Si", "4c", 0.2646, 0.25, 0.381]], "relaxed_in": "r²SCAN", "starting_structure": "a guess, made by putting other elements into another crystal's structure, and relaxing or resizing it with learned potentials"}, "values": {"unscreened_plasma_energy_of_free_electrons_eV": 3.93, "least_unscreened_plasma_energy_over_polarisations_eV": 2.8, "polarisation_of_plasmon_and_onset": "along c", "lowest_plasmon_eV": 22.53, "interband_onset_eV": null, "reflectance_percent": {"450 nm": 48, "550 nm": 52, "633 nm": 53, "650 nm": 53}, "permittivity_at_633_nm": {"ε1": 1.4, "ε2": 20}, "interband_ε2": {"0.5 eV": 43, "0.75 eV": 38, "1 eV": 32, "1.25 eV": 32, "1.5 eV": 24, "2 eV": 20, "3 eV": 12, "5 eV": 6.6}, "colour_CIELAB": {"L*": 77, "a*": 0, "b*": 3, "C*": 3}, "sunlight_absorbed_by_an_opaque_piece_percent": 44, "daylight_through_a_10_nm_film_percent": 25, "width_of_hyperbolic_range_eV": 0.0, "absorption_of_a_small_sphere_in_water_um2_per_um3": {"400 to 700 nm": 16, "700 to 1350 nm": 5.4}, "mean_interband_ε2_from_800_to_2500_nm": 33}, "ground_state": {"method": "r²SCAN", "program": "dft", "energy_above_hull_meV_per_atom": 21, "magnetic_order": "none"}, "notes_on_the_results": {"notes": ["The free electrons' plasma energy is 3.93 eV (2.8 along a, 4.0 along b and 4.8 along c). The plasmon is given for light polarised along c, where the crystal conducts best. That polarisation's ε₁ first rises through zero at 1.04 eV, but with an ε₂ of 29 that is too damped to count as a plasmon. The lowest zero that is sharp, or has little loss, is the plasmon at 22.53 eV.", "Up to 8 eV, the mean ε₂ of the transitions between bands has a local peak of 8.3 at 5.8 eV. For light polarised along c, the ε₂ of the transitions between bands is already over 1 at 0.3 eV, the lowest energy that is looked at, so no onset is given. A clear window, in which it stays under 1 just above the plasmon, is looked for only where the plasmon lies under 5 eV.", "At 633 nm, depending on the polarisation, it reflects 51% along a, 53% along b and 55% along c, a contrast of 4 points.", "The absorption of a small sphere of it in water has no strong, clear peak between 0.5 and 5 eV, but rises to 52 μm² per μm³ by 5 eV. The sphere's plasmon needs ε₁ near −3.5 and a small ε₂.", "From 3.39 eV to 4.87 eV, ε₁ is negative for one polarisation and positive for another, and that is the widest of several such stretches. But to count as hyperbolic it has to be larger in size than ε₂ in both, and no such range is 0.05 eV wide. Within that stretch it comes nearest at 3.67 eV, where ε is 2.2 + 11i along a, 2.4 + 11i along b and −3.0 + 13i along c."]}, "run_times": {"this_property": ["r²SCAN single point with independent-particle optics (12 atoms, 360 k-points, 180-point k-mesh for the optics, 173 bands, k·p interpolation between the k-points): 2.7 min on 4 vCPUs (AMD EPYC)."]}}